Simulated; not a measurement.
{"formula": "CuWO4", "space_group": "P-1", "property": "Bader charges", "method": {"name": "r²SCAN+U (U = 3 eV on Cu and 3 eV on W), with Bader's analysis of the density", "program": "our DFT code", "known_error": "In our tests on over 100 crystals, our DFT code's and VASP's mean charges of an element differed by 0.01 e in the median, and by about 0.3 e at most, in perchlorates, where our DFT code's match a calculation with all the electrons."}, "notes": ["Sites are numbered by element in the order of the structure's list, and are given only where an element's atoms differ by 0.05 e or more.", "A Bader charge is not an oxidation state: in a salt it's usually smaller, and in an alloy it also counts how the atoms share the space.", "Our own script averages the atoms' charges, and gives any maximum of the density on a bond between two like atoms of a non-metal or metalloid to those atoms.", "The values leave out spin–orbit coupling.", "The remaining notes are on the crystal's structure and ground state.", "A crystal with this formula and space group has been made, but this one began from another, predicted structure, and needn't have the same arrangement of atoms.", "In our tests on ten oxides and oxychlorides of divalent Cu, the gap in r²SCAN with a U missed measured ones by 0.4 eV on average, and was from 1.0 too narrow to 0.4 too wide.", "r²SCAN+U can choose the wrong magnetic order, or give one to a crystal that really has none."], "values": {"mean_charges_e": {"Cu": 1.31, "W": 3.16, "O": -1.12}, "charges_of_unlike_sites_e": {"O1": -1.15, "O2": -1.13, "O3": -1.03, "O4": -1.17}, "mean_basin_volumes_Å3": {"Cu": 11.4, "W": 9.2, "O": 15.1}}, "structure": {"cell": {"a": 4.916, "b": 5.897, "c": 6.545, "alpha": 74.11, "beta": 91.92, "gamma": 71.17}, "sites": [["Cu", "2i", 0.1528, 0.2911, 0.1913], ["W", "2i", 0.3284, 0.3461, 0.6413], ["O", "2i", 0.0508, 0.2834, 0.4802], ["O", "2i", 0.1548, 0.3784, 0.8837], ["O", "2i", 0.4149, 0.956, 0.2553], ["O", "2i", 0.4509, 0.447, 0.344]], "relaxed_in": "r²SCAN+U (U = 3 eV on Cu and 3 eV on W)", "starting_structure": "a calculated one from the Alexandria database"}, "ground_state": {"method": "r²SCAN+U", "program": "our DFT code", "energy_above_hull_meV_per_atom": 45, "magnetic_order": "antiferromagnetic"}, "notes_on_the_results": {"notes": ["The basins leave out 5% of the cell, where the density is under 0.001 electrons per bohr³.", "The remaining notes are on the crystal's structure and ground state.", "The crystal lies 45 meV per atom above another structure of this formula, a measured one (COD 2101692) in space group P-1 too but with its atoms arranged differently."]}, "run_times": {"this_property": ["Our DFT code, r²SCAN+U single point with Bader charges (12 atoms, 240 k-points, spin-polarised): 49 s on 16 vCPUs (AMD EPYC)."]}}